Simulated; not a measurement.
{"formula": "Ca2ScSbO6", "space_group": "P2_1/c", "property": "point defect", "of": {"defect": "Ca vacancy"}, "method": {"name": "r²SCAN supercell at one k-point, searched from several starting structures in PBEsol, corrected for its size, and set against HSE06's band edges", "program": "VASP 6.6.1, with our DFT code for the band edges and the permittivity, and pydefect 0.10.1 for the correction", "known_error": "This sort of defect wasn't checked systematically, but donors' levels deeper than 0.1 eV were 0.4 eV from measured ones on average, and anion vacancies' 0.6 eV, and localised holes were up to 0.8 eV too deep; formation energies were 0.5 eV off for Schottky and Frenkel pairs, nearly all in halides, and a like calculation of neutral oxygen vacancies was 0.8 eV off."}, "notes": ["Charges from +4 to −2 were calculated, in a supercell of 80 atoms whose images lie 11.0 Å apart. There, at one mean-value k-point, away from Γ, VASP relaxed 68 defect structures with PBEsol, and then, with r²SCAN, the best at each charge that the defect held. A relaxation stops, often at its first step in the second functional, once it is predicted to gain under 4 meV more in the first or 8 meV in the second, and that gain is counted. One that runs out of steps may have up to 50 meV left. The size correction (after Kumagai and Oba) uses a static permittivity of 16 to 21 by axis.", "At a charge of 0 or above, the vacancy's holes can bond the anions around it in many ways. So further starting structures brought those anions together, or moved one towards the empty site. The most promising new structures, if any, were also relaxed in r²SCAN, and count where it finds them clearly lower. A still lower one isn't ruled out.", "The remaining notes are on the crystal's structure and ground state.", "The gap in r²SCAN is typically 20 to 30% too narrow, by our tests."], "caution": "Some of these results are doubtful; see the notes after them.", "values": {"host_band_gap_eV": 5.78, "stable_charges": [4, 2, -1, -2], "further_charges_may_be_stable": true, "transition_levels": [{"charges": "+4/+2", "above_valence_band_eV": 0.03, "below_conduction_band_eV": 5.75}, {"charges": "+2/-1", "above_valence_band_eV": null, "below_conduction_band_eV": null}, {"charges": "-1/-2", "above_valence_band_eV": 1.53, "below_conduction_band_eV": 4.25, "kind": "hole localised at the defect"}], "formation_energy_with_fermi_level_at_valence_band_top_eV": {"+4": 1.82, "+2": 1.89, "+1": 3.23, "0": 4.5, "-1": 5.2, "-2": 6.73}, "formation_energy_with_fermi_level_in_mid_gap_eV": 0.95, "growth_for_these_energies": {"favours_the_defect": "most", "chemical_potentials_from_elements_at_0_K_eV": {"Ca": -5.94}, "in_equilibrium_with": ["O₂ gas at 1000 K and 1 bar", "solid Ca₂Sb₂O₇ from the Materials Project", "solid Sc₂O₃ from the Materials Project"]}, "opposite_growth": {"chemical_potentials_from_elements_at_0_K_eV": {"Ca": -3.6}, "in_equilibrium_with": ["elemental Sb", "solid CaO from the Materials Project", "solid CaSc₂O₄ from the Materials Project"], "adds_to_formation_energy_eV": 2.34}, "unpaired_electrons": {"+4": 0, "+2": 0, "-1": 1, "-2": 0}, "capture_of_a_carrier": {"charge_before": -1, "captures": "electron", "zero_phonon_line_eV": 4.25, "relaxation_energy_eV": 1.24, "mean_phonon_energy_meV": 57, "huang_rhys_factor": 21.7, "classical_barrier_to_nonradiative_capture_eV": 1.83, "emission_peak_if_radiative_eV": 3.01, "emission_width_at_300_K_eV": 0.7}}, "structure": {"cell": {"a": 5.49, "b": 5.643, "c": 9.582, "beta": 124.96}, "sites": [["Ca", "4e", 0.2624, 0.05, 0.7497], ["Sc", "2a", 0, 0, 0], ["Sb", "2d", 0.5, 0, 0.5], ["O", "4e", 0.1615, 0.0329, 0.2574], ["O", "4e", 0.2583, 0.6974, 0.049], ["O", "4e", 0.3582, 0.211, 0.0519]], "relaxed_in": "r²SCAN", "starting_structure": "a calculated one from the Materials Project"}, "ground_state": {"method": "r²SCAN", "program": "our DFT code", "energy_above_hull_meV_per_atom": 0, "magnetic_order": "none"}, "notes_on_the_results": {"notes": ["Aligned by the mean electrostatic potential, HSE06's valence-band top lies 0.78 eV below r²SCAN's, and its conduction-band bottom 0.46 eV above r²SCAN's, whose gap is 4.54 eV with the supercell's settings. These values leave out spin–orbit coupling, which hardly changes the ground state's gap. Unless it is said below, a deep level stays put while those edges move, so its depth changes by that edge's shift.", "The level (+4/+2) is where those two charges cross, but the charge +3 may be stable between them, since its electron might trap itself in so polar a crystal, and no distortion that would trap it was calculated. The charge of +2 may not be stable at all, since the state at a charge of +3 may lie lower. The level (+2/−1) isn't settled, since if the localised hole comes out too deep, it comes out too near the valence band. The crossing (+2/−2) doesn't depend on that, and lies 1.21 eV above the valence-band top. At the level (−1/−2) the hole is localised on a single O (one with 1 Ca, 1 Sb and 1 Sc neighbours). Its energy is taken from the orbital that it empties, in the distorted cell with that orbital filled, since r²SCAN would spread it out, and moves with the valence-band top from r²SCAN to HSE06.", "At a charge of −2, its 8 nearest O (at first 2.34 to 2.78 Å away) move about 0.15 Å outwards. At a charge of +2, one O atom nearby moves 2.8 Å, into the empty site, and then has 2 O at 1.47 Å. At a charge of +4, one O atom nearby moves 2.8 Å, into the empty site, and then has 2 O at 1.47 Å, and 5 atoms have between them formed 3 O–O bonds of 1.47 to 1.55 Å. At a charge of −1 the defect has the localised hole. 74% of its orbital is on one O, with 12% on another O nearby. The first O's bond to Sb, of 1.94 Å, lengthens by 0.08 Å, its bond to Sc, of 2.01 Å, lengthens by 0.20 Å, and its bond to Ca, of 2.38 Å, lengthens by 0.03 Å.", "At a charge of 0 it or the atoms near it can rearrange, but the best such structure that was found misses being stable by 0.41 eV where it comes nearest: its 8 nearest O (at first 2.34 to 2.78 Å away) move by up to 0.3 Å outwards and 0.3 Å inwards, and two O have formed a bond of 1.53 Å.", "At a charge of −1 the defect can capture an electron from the conduction-band bottom, which frees 4.25 eV. The atoms then move, by 2.2 amu^½ Å in mass-weighted distance, and give 1.24 eV to phonons, so the emission peaks at 3.01 eV. Of that relaxation, 0.37 eV is the correction for the cell's size, mostly for the ions' polarisation beyond it. The motion and its forces are only those within the cell. By the forces that set off that motion, the phonons' mean energy is 57 meV, and so the Huang–Rhys factor is 22. That makes the band 0.63 eV wide at half its height in the cold, and 0.70 eV at 300 K. The two states' parabolas cross 1.8 eV up, which is the classical barrier to capture without light. Any error in HSE06's gap passes into these energies. Stiff modes rule the phonons' mean energy, so the Huang–Rhys factor is a lower bound. The electron is taken from its band's edge, though by this method it first traps itself in this crystal, by 0.60 eV, which would lower the zero-phonon line by as much. In our tests in GaN, this method's emission peaks were 0.15 to 0.9 eV too low.", "These further numbers aren't settled. A state at a charge of +3 isn't counted, since this method can't put a further, loosely held hole on the same footing as the trapped first one. If it is counted, then by r²SCAN's own states, at +4, +3, +2, +1, 0, −1 and −2, without the trapped one, the metastable (+4/+3) lies 0.42 eV above the valence-band top. A carrier in a wide orbital is counted from its band edge there, and moves with it from r²SCAN to HSE06. The energy of so spread a hole depends on the cell. At its one k-point, the perfect crystal's highest filled level lies 0.06 eV below the valence-band top.", "With the Fermi level at the valence-band top, Sc on Ca's site and a distant vacancy of Sc together cost 0.9 eV less, so there this vacancy may turn into such a pair. By this method a hole also traps itself in the perfect crystal, by 0.64 eV, so no more than the rest of its depth binds it to the defect.", "These numbers aren't settled, and are only for information. Counted from the valence-band top, the runs put the level (+2/−1) at 1.10 eV.", "O₂ is taken as no richer than at 1000 K and 1 bar, and all else is at 0 K. With the Fermi level less than 2.42 eV below the conduction-band bottom its energy is below zero, so it would form until it had pushed the Fermi level back.", "The level (+4/+2) lies inside r²SCAN's own valence band, and would leave the gap if it moved with that edge to HSE06's. The level (+4/+2) lies so near the valence-band top that the charge +4 may not be stable. By this method, the last hole at a charge of +4 is bound hardly more deeply, if at all, than one that traps itself in the perfect crystal, which gains 0.64 eV with its self-interaction avoided. So it may belong or pass to the host, and that charge may not be stable. Only the nearest neighbours are listed, so longer bonds may be left out. HSE06 often makes so wide a gap too narrow, by a few tenths of an eV or, in the widest, by over 2 eV, so levels may lie further from one edge or both than is given, and one just inside the true gap may be missed. The edges' error also passes into the formation energies of charged states, and of those with a shallow or localised carrier."]}, "run_times": {"this_property": ["Our DFT code, r²SCAN single point (20 atoms, 36 k-points): 13 s on 4 vCPUs (AMD EPYC).", "Our DFT code, HSE06 single point with band energies (20 atoms, 24 k-points, bands at 1 k-point): 56 s on 16 vCPUs (AMD EPYC).", "Our DFT code, r²SCAN single point with band energies (20 atoms, 72 k-points, bands at 4 k-points): 20 s on 4 vCPUs (AMD EPYC).", "Our DFT code, r²SCAN DFPT Γ-point phonons, permittivity and Born charges with their ground state (20 atoms, 36 k-points, further k-points of its own for the field's response): 42 s on 16 vCPUs (AMD EPYC).", "pydefect, finite-size charge corrections, 57 runs: 2 to 5 s each on 4 vCPUs, summing to 2.6 min.", "Its runs, timed or not, include those on the perfect crystal, and any on an element, but not those behind its hull of competing phases."]}}